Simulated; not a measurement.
{"formula": "Ca3Ti2O7", "space_group": "I4/mmm", "property": "refractive index and optical absorption", "method": {"name": "r²SCAN by independent particles, moved to HSE06's gap, without excitons, local fields, phonons or spin–orbit coupling", "program": "dft", "known_error": "In our tests on 54 crystals with direct gaps over 1.2 eV, it missed the refractive index measured below the gap by 3% on average, while Abbe numbers were about a quarter too high, and absorption near the edge was often only half the measured."}, "notes": ["The onsets share the error of HSE06's gap. In our tests on 25 oxides of early transition metals to which it gave 2 to 4 eV, HSE06 missed the measured gap, mostly an edge of absorption, by 0.4 eV on average, and was usually too wide.", "The remaining notes are on the crystal's structure and ground state.", "The gap in r²SCAN is typically 20 to 30% too narrow, by our tests."], "values": {"refractive_index_at_long_wavelengths": 2.12, "electronic_permittivity": 4.48, "refractive_index_at_589_nm": 2.18, "refractive_index_at_589_nm_by_polarisation": {"across c": 2.17, "along c": 2.21}, "birefringence_at_long_wavelengths": 0.038, "birefringence_at_589_nm": 0.042, "abbe_number": 23, "onset_of_direct_absorption_at_1_per_μm_eV": 4.34, "onset_above_band_gap_eV": 0.94, "onset_of_direct_absorption_at_10_per_μm_eV": 4.56, "direct_absorption_at_589_nm_per_μm": 0, "efficiency_of_an_ideal_solar_cell_0.5_μm_thick_by_direct_absorption_percent": 0.0}, "measured": ["Measured on Ca3Ti2O7 (Cmc21): refractive index 2.16 (at 589 nm, least principal value).", "Measured on Ca3Ti2O7 (Cmc21): refractive index 2.22 (at 589 nm, in the basal plane).", "Measured on Ca3Ti2O7 (Cmc21): refractive index 2.16 (at 589 nm, along c).", "Measured on Ca3Ti2O7 (Cmc21): refractive index 2.22 (at 589 nm, greatest principal value)."], "structure": {"cell": {"a": 3.842, "c": 19.48}, "sites": [["Ca", "2a", 0, 0, 0], ["Ca", "4e", 0, 0, 0.1851], ["Ti", "4e", 0, 0, 0.3993], ["O", "2b", 0, 0, 0.5], ["O", "4e", 0, 0, 0.3003], ["O", "8g", 0, 0.5, 0.0987]], "relaxed_in": "r²SCAN", "starting_structure": "a guess, made by putting other elements into another crystal's structure, and relaxing or resizing it with learned potentials"}, "ground_state": {"method": "r²SCAN", "program": "dft", "energy_above_hull_meV_per_atom": 47, "magnetic_order": "none"}, "notes_on_the_results": {"notes": ["Every transition is moved up by 1.14 eV, which makes the least direct gap 3.85 eV, as in HSE06. The band gap in HSE06 is 3.40 eV, and without phonons nothing is absorbed between the two.", "The transition across r²SCAN's least direct gap, at Γ, is weak: its Kane energy 2|p|²/m is 0.18 eV, as a mean over polarisations (0.27 across c and 0.00 along c). That is summed over the 3 transitions within about 0.03 eV of the lowest. The first transition at that point whose mean Kane energy is 1 eV or more lies 0.53 eV higher.", "Direct absorption that is under 1 per μm, but can still matter in a thick piece, begins at the least direct gap of 3.85 eV.", "Some polarisation reaches 1 per μm at 3.99 eV, and at 4.44 eV all of them do, a spread of 0.45 eV. By axis, it is first reached at 3.99 eV across c and 4.44 eV along c. In between, the strongest absorption falls back to 0.93 per μm, at 4.24 eV.", "Up to 11 eV, the mean ε₂, smoothed, has peaks of 4.8 at 5.2 eV, 6.0 at 5.9 eV, 4.5 at 7.4 eV and 6.2 at 9.4 eV.", "The remaining notes are on the crystal's structure and ground state.", "Another structure of this formula, one from the Materials Project in space group Cmc2_1, lies 36 meV per atom below the crystal."]}, "run_times": {"this_property": ["HSE06 single point with band energies (12 atoms, 72 k-points, bands at 1 k-point): 15 s on 16 vCPUs (AMD EPYC).", "r²SCAN single point with independent-particle optics, 2 runs (12 atoms, 100 k-points): 9 s (1 k-point for the optics, 44 empty bands) and 2.0 min (59 empty bands) on 4 vCPUs (AMD EPYC).", "Together these used 13 vCPU-minutes."]}}